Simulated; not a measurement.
{"formula": "Ca7Pd2Ag2", "space_group": "Imm2", "property": "relaxed structure and formation energy", "method": {"name": "r²SCAN", "program": "dft", "known_error": "On alloys and other crystals with few anions or none in our tests, it missed measured formation enthalpies by 0.05 eV per atom and volumes by 1.5% on average. Its competing phases and elements may have used any of our builds. Put on one zero, their energies agreed within 0.13 meV per atom in nine of ten, but about one magnetic run in fifty ended in another state."}, "notes": ["A learned potential took the relaxation's first steps, and DFT finished it. No distortion of lower symmetry was looked for, except any that an order of spins or orbitals brings, so the crystal may be unstable against one.", "The hull is built from a list of measured and predicted phases of these elements, in the same method. Most of those were relaxed by a learned potential and then loosely by DFT, which in a few left the potential's cell as it was.", "In our tests the cohesive energies of 22 transition metals missed by 0.4 eV per atom on average, and a compound carries its elements' errors in proportion.", "The states at the Fermi level are averaged over about 0.1 eV.", "A label such as Ca1 counts that element's sites, in the structure's order.", "The formation energy is relative to fcc Ca, fcc Pd (ferromagnetic in r²SCAN, unlike the real metal; the moments lower that metal by about 10 meV per Pd atom) and fcc Ag.", "Our list of phases has no other structure of this formula, so none was compared."], "values": {"formation_energy_eV_per_atom": -0.387, "energy_above_hull_meV_per_atom": 35, "cohesive_energy_eV_per_atom": 2.98, "band_gap_eV": 0.0, "states_at_fermi_level_per_eV_per_atom": 0.48, "unenhanced_sommerfeld_coefficient_mJ_per_K2_per_mol_of_atoms": 1.14, "density_g_per_cm3": 3.74, "volume_Å3_per_atom": 28.64, "magnetic_order": "none", "dimensions_of_bonding": 3, "is_polar": true, "nearest_neighbours_Å": {"Ca–Pd": 2.96, "Ca–Ag": 3.11}, "neighbours": {"Ca1": "3 Ag (2 at 3.12 and 1 at 3.19 Å), 8 Ca (4 at 3.76 and 4 at 3.89 Å) and 2 Pd at 3.82 Å", "Ca2": "2 Pd at 3.05 Å, 3 Ag (1 at 3.14 and 2 at 3.24 Å) and 6 Ca at 3.65 to 3.88 Å", "Ca3": "3 Pd (2 at 2.96 and 1 at 3.13 Å), 1 Ag at 3.16 Å and 8 Ca at 3.65 to 3.76 Å", "Ca4": "3 Pd (2 at 3.05 and 1 at 3.73 Å), 2 Ag at 3.11 Å and 7 Ca at 3.65 to 3.89 Å", "Pd": "9 Ca (7 at 2.96 to 3.13 and 2 at 3.73 to 3.82 Å)", "Ag1": "7 Ca (4 at 3.11, 2 at 3.14 and 1 at 3.19 Å)", "Ag2": "8 Ca (2 at 3.12, 2 at 3.16 and 4 at 3.24 Å)"}, "lowest_mixture_of_other_formulas": [{"formula": "Ca5Pd2Ag", "space_group": "I4/mcm", "share_of_atoms": 0.582, "formation_energy_eV_per_atom": -0.491, "structure_is_from": "Alexandria"}, {"formula": "Ca5Ag3", "space_group": "I4/mcm", "share_of_atoms": 0.291, "formation_energy_eV_per_atom": -0.257, "structure_is_from": "the Materials Project"}, {"formula": "Ca5Pd2", "space_group": "C2/c", "share_of_atoms": 0.127, "formation_energy_eV_per_atom": -0.484, "structure_is_from": "the Materials Project"}], "energy_above_that_mixture_meV_per_atom": 35}, "structure": {"cell": {"a": 4.148, "b": 15.682, "c": 9.686}, "sites": [["Ca", "2a", 0, 0, 0], ["Ca", "4d", 0, 0.1192, 0.4107], ["Ca", "4d", 0, 0.3138, 0.6174], ["Ca", "4d", 0, 0.3597, 0.2472], ["Pd", "4d", 0, 0.2381, 0.9162], ["Ag", "2a", 0, 0, 0.6709], ["Ag", "2b", 0, 0.5, 0.7411]], "relaxed_in": "r²SCAN", "before_relaxation": {"source": "a calculated one from the Alexandria database", "space_group": "Imm2", "cell": {"a": 4.143, "b": 15.828, "c": 9.708}, "sites": [["Ca", "2a", 0, 0, 0], ["Ca", "4d", 0, 0.1198, 0.4133], ["Ca", "4d", 0, 0.3146, 0.6197], ["Ca", "4d", 0, 0.3584, 0.2486], ["Pd", "4d", 0, 0.2389, 0.9181], ["Ag", "2a", 0, 0, 0.6718], ["Ag", "2b", 0, 0.5, 0.7431]]}}, "notes_on_the_results": {"notes": ["No lower state came from starting with parallel spins."]}, "run_times": {"relaxation_and_ground_state": ["The learned potential PET-MAD, first guess at the structure, which DFT may not use (11 atoms): 11 s on 4 vCPUs (AMD EPYC).", "r²SCAN single point, 5 runs (11 atoms): from 24 s (135 k-points, light settings) to 65 s (135 k-points, spin-polarised, light settings) on 4 vCPUs (AMD EPYC), summing to 4.0 min.", "r²SCAN relaxation (11 atoms, 135 k-points, 4 steps): 17 s on 16 vCPUs (AMD EPYC).", "r²SCAN single point with band energies (11 atoms, 144 k-points, bands at 160 k-points): 38 s on 16 vCPUs (AMD EPYC).", "Together these used 31 vCPU-minutes."]}}